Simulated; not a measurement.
{"formula": "LiCa2InCl6", "space_group": "R3", "property": "relaxed structure and formation energy", "method": {"name": "r²SCAN+rVV10", "program": "dft"}, "notes": ["A learned potential took the relaxation's first steps, and DFT finished it. No distortion of lower symmetry was looked for, except any that an order of spins or orbitals brings, so the crystal may be unstable against one.", "The hull is built from a list of measured and predicted phases of these elements, in the same method. Most of those were relaxed by a learned potential and then loosely by DFT, which in a few left the potential's cell as it was.", "A label such as Ca1 counts that element's sites, in the structure's order.", "The formation energy is relative to bcc Li, fcc Ca, fcc In and Cl₂ molecules.", "Our list of phases has no other structure of this formula, so none was compared.", "The gap of a halide in r²SCAN+rVV10 is typically 25 to 35% too narrow, by our tests."], "structure": {"cell": {"a": 7.021, "c": 18.617}, "sites": [["Li", "3a", 0, 0, 0], ["Ca", "3a", 0, 0, 0.1952], ["Ca", "3a", 0, 0, 0.6792], ["In", "3a", 0, 0, 0.4655], ["Cl", "9b", 0.0037, 0.3392, 0.2662], ["Cl", "9b", 0.0908, 0.7375, 0.7605]], "relaxed_in": "r²SCAN+rVV10", "before_relaxation": {"source": "a calculated one from the Alexandria database", "space_group": "R3", "cell": {"a": 7.135, "c": 19.008}, "sites": [["Li", "3a", 0, 0, 0], ["Ca", "3a", 0, 0, 0.1915], ["Ca", "3a", 0, 0, 0.6777], ["In", "3a", 0, 0, 0.4678], ["Cl", "9b", 0.0119, 0.3397, 0.2631], ["Cl", "9b", 0.0898, 0.7327, 0.7558]]}}, "values": {"formation_energy_eV_per_atom": -2.256, "energy_above_hull_meV_per_atom": 57, "cohesive_energy_eV_per_atom": 3.91, "band_gap_eV": 3.66, "gap_is_direct": false, "least_direct_gap_eV": 3.69, "density_g_per_cm3": 2.6, "volume_Å3_per_atom": 26.49, "magnetic_order": "none", "dimensions_of_bonding": 3, "is_polar": true, "nearest_neighbours_Å": {"Li–Cl": 2.65, "Ca–Cl": 2.7, "In–Cl": 3.0}, "neighbours": {"Li": "6 Cl (3 at 2.65 and 3 at 2.66 Å) [LiCl₆ octahedron, angles 81 to 100°]", "Ca1": "6 Cl (3 at 2.71 and 3 at 2.75 Å) [CaCl₆ octahedron, angles 78 to 98°]", "Ca2": "6 Cl (3 at 2.70 and 3 at 2.74 Å) [CaCl₆ octahedron, angles 79 to 97°]", "In": "6 Cl (3 at 3.00 and 3 at 3.40 Å)", "Cl1": "1 Li at 2.66 Å, 2 Ca at 2.71 and 2.74 Å and 1 In at 3.40 Å", "Cl2": "1 Li at 2.65 Å, 2 Ca at 2.70 and 2.75 Å and 1 In at 3.00 Å"}, "shortest_distances_of_other_pairs_Å": {"Li–Ca": 3.63, "Ca–In": 3.98}, "lowest_mixture_of_other_formulas": [{"formula": "CaCl2", "space_group": "Pbca", "share_of_atoms": 0.6, "formation_energy_eV_per_atom": -2.808, "structure_is_by_analogy": true}, {"formula": "LiCl", "space_group": "Fm-3m", "share_of_atoms": 0.2, "formation_energy_eV_per_atom": -2.126, "structure_is_from": "the Materials Project"}, {"formula": "In7Cl9", "space_group": "Pa-3", "share_of_atoms": 0.178, "formation_energy_eV_per_atom": -1.137, "structure_is_from": "the Materials Project"}, {"formula": "In", "share_of_atoms": 0.022}], "energy_above_that_mixture_meV_per_atom": 57}, "notes_on_the_results": {"notes": ["Through its 6 Cl, Li shares a face with 1 Ca, edges with 3 Ca, and corners with 3 Ca and 6 In. Through its 6 Cl, Ca1 shares a face with 1 Li, edges with 3 In, and corners with 3 Li and 6 Ca (Ca–Cl–Ca 129 to 153°). Through its 6 Cl, Ca2 shares a face with 1 In, edges with 3 Li, and corners with 6 Ca (Ca–Cl–Ca 129 to 153°) and 3 In. Through its 6 Cl, In shares a face with 1 Ca, edges with 3 Ca, and corners with 6 Li and 3 Ca.", "The CaCl₂ in the mixture lies 10 meV per atom below a measured form, which is in space group Pnnm (COD 1011280).", "No moments survive from a start with parallel spins.", "The band gap is indirect, from a point near k = (0.14, 0.14, 1.5) to the zone-boundary point k = (0, 0, 1.5). At their nearest, the two edges' k-points lie 0.25 Å⁻¹ apart. The least direct gap lies at the zone-boundary point k = (0, 0, 1.5). Here k is in the reciprocal axes of the conventional cell."], "on_the_method": {"known_error": "On compounds with a large volume per atom in our tests, it missed measured formation enthalpies by 0.06 eV per atom and volumes by 1.7% on average. Its competing phases and elements may have used any of our builds. Put on one zero, their energies agreed within 0.13 meV per atom in nine of ten, but about one magnetic run in fifty ended in another state."}}, "run_times": {"relaxation_and_ground_state": ["The learned potential PET-MAD, first guess at the structure, which DFT may not use (10 atoms): 14 s on 4 vCPUs (Intel Xeon).", "r²SCAN+rVV10 single point (10 atoms, 50 k-points, spin-polarised): 18 s on 4 vCPUs (Intel Xeon).", "r²SCAN+rVV10 relaxation, 2 runs (10 atoms): 5 s (162 k-points, 2 steps) and 11 s (50 k-points, 8 steps) on 16 vCPUs.", "r²SCAN+rVV10 single point with band energies, 2 runs (10 atoms, 50 k-points): 8 s (bands at 18 k-points) and 13 s (bands at 41 k-points) on 4 vCPUs (Intel Xeon).", "Together these used 7.8 vCPU-minutes."]}}